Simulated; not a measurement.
{"formula": "SrRh2(SeO3)4", "space_group": "P2/m", "property": "band gap", "method": {"name": "HSE06, without phonons or spin–orbit coupling, but for the values that name the coupling", "program": "dft"}, "notes": ["If this gap lies between the filled and the empty d levels of Rh, excitations within that shell can absorb light far below it.", "Coordinates of k are in the reciprocal axes of the conventional cell."], "structure": {"cell": {"a": 7.026, "b": 5.383, "c": 7.021, "beta": 91.63}, "sites": [["Sr", "1a", 0, 0, 0], ["Rh", "1c", 0, 0, 0.5], ["Rh", "1e", 0.5, 0.5, 0], ["Se", "2m", 0.4176, 0, 0.7746], ["Se", "2n", 0.213, 0.5, 0.3995], ["O", "2m", 0.2829, 0, 0.5702], ["O", "2n", 0.4144, 0.5, 0.2734], ["O", "4o", 0.0785, 0.2587, 0.3026], ["O", "4o", 0.314, 0.2335, 0.9071]], "relaxed_in": "r²SCAN", "starting_structure": "a guess, made by putting other elements into another crystal's structure, and relaxing or resizing it with learned potentials"}, "values": {"band_gap_eV": 3.25, "gap_type": "indirect", "valence_top_at": "zone-boundary point k = (0, 0.5, 0.5)", "conduction_bottom_at": "Γ", "least_direct_gap_eV": 3.32, "least_direct_gap_at": "zone-boundary point k = (0, 0.5, 0.5)", "band_gap_with_spin_orbit_eV": 3.25}, "ground_state": {"method": "r²SCAN", "program": "dft", "energy_above_hull_meV_per_atom": 0, "band_gap_eV": 1.72, "magnetic_order": "none"}, "notes_on_the_results": {"notes": ["Spin–orbit coupling doesn't change the gap in r²SCAN on this structure, and so is taken not to change HSE06's."], "on_the_method": {"known_error": "In our tests on 13 compounds of Ru, Rh or Os without moments, to which it gave under 2.3 eV, HSE06's gap was always wider than the measured one, by 0.35 eV on average."}}, "run_times": {"this_property": ["HSE06 single point with band energies, 2 runs (19 atoms, 48 k-points): 35 s (bands at 1 k-point) and 39 s (bands at 7 k-points) on 16 vCPUs (AMD EPYC).", "r²SCAN+SOC single point with band energies (19 atoms, 48 k-points, with a search for the band edges over many further k-points): 22 s on 16 vCPUs (AMD EPYC).", "Together these used 26 vCPU-minutes.", "Of these, the runs added for a study of the band edges with spin–orbit coupling (methods run: r²SCAN+SOC) used 5.9 vCPU-minutes.", "A calculation may also rest on runs that weren't added for it."]}}